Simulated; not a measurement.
{"formula": "Y3Sc3CuTe2", "space_group": "P-62m", "property": "relaxed structure and formation energy", "method": {"name": "r²SCAN", "program": "dft", "known_error": "On compounds other than oxides and halides in our tests, it missed measured formation enthalpies by 0.06 eV per atom and volumes by 1.6% on average. Its competing phases and elements may have used any of our builds. Put on one zero, their energies agreed within 0.13 meV per atom in nine of ten, but about one magnetic run in fifty ended in another state."}, "notes": ["A learned potential took the relaxation's first steps, and DFT finished it. No distortion of lower symmetry was looked for, except any that an order of spins or orbitals brings, so the crystal may be unstable against one.", "The values with spin–orbit coupling rest on a further run, with no atom moved. All the others leave it out.", "The hull is built from a list of measured and predicted phases of these elements, in the same method. Most of those were relaxed by a learned potential and then loosely by DFT, which in a few left the potential's cell as it was.", "In our tests the cohesive energies of 22 transition metals missed by 0.4 eV per atom on average, and a compound carries its elements' errors in proportion.", "The states at the Fermi level are averaged over about 0.1 eV.", "Our list of phases has no other structure of this formula, so none was compared."], "values": {"formation_energy_eV_per_atom": -0.761, "energy_above_hull_meV_per_atom": 12, "cohesive_energy_eV_per_atom": 4.41, "band_gap_eV": 0.0, "states_at_fermi_level_per_eV_per_atom": 1.07, "unenhanced_sommerfeld_coefficient_mJ_per_K2_per_mol_of_atoms": 2.51, "density_g_per_cm3": 5.41, "volume_Å3_per_atom": 24.57, "magnetic_order": "none", "formation_energy_with_spin_orbit_eV_per_atom": -0.756, "band_gap_with_spin_orbit_eV": 0.0, "states_at_fermi_level_with_spin_orbit_per_eV_per_atom": 1.06, "dimensions_of_bonding": 3, "is_polar": false, "nearest_neighbours_Å": {"Sc–Cu": 2.73, "Y–Cu": 3.13, "Sc–Te": 3.14}, "neighbours": {"Y": "1 Cu at 3.13 Å, 4 Te at 3.17 Å and 6 Sc (4 at 3.39 and 2 at 3.60 Å)", "Sc": "2 Cu at 2.73 Å (94° apart), 2 Te at 3.14 Å, 2 Sc at 3.22 Å and 6 Y (4 at 3.39 and 2 at 3.60 Å)", "Cu": "6 Sc at 2.73 Å and 3 Y at 3.13 Å", "Te": "3 Sc at 3.14 Å and 6 Y at 3.17 Å"}, "lowest_mixture_of_other_formulas": [{"formula": "Y6CuTe5", "space_group": "C2/m", "share_of_atoms": 0.533, "formation_energy_eV_per_atom": -1.371, "structure_is_from": "Alexandria"}, {"formula": "Sc2Cu", "space_group": "Pnma", "share_of_atoms": 0.2, "formation_energy_eV_per_atom": -0.205, "structure_is_by_analogy": true}, {"formula": "Sc", "share_of_atoms": 0.2}, {"formula": "Y", "share_of_atoms": 0.067}], "energy_above_that_mixture_meV_per_atom": 12}, "structure": {"cell": {"a": 7.981, "c": 4.008}, "sites": [["Y", "3f", 0.3927, 0, 0], ["Sc", "3g", 0.7669, 0, 0.5], ["Cu", "1a", 0, 0, 0], ["Te", "2d", "1/3", "2/3", 0.5]], "relaxed_in": "r²SCAN", "before_relaxation": {"source": "a calculated one from the Open Quantum Materials Database", "space_group": "P-62m", "cell": {"a": 8, "c": 3.974}, "sites": [["Y", "3f", 0.3962, 0, 0], ["Sc", "3g", 0.7638, 0, 0.5], ["Cu", "1a", 0, 0, 0], ["Te", "2d", "1/3", "2/3", 0.5]]}}, "notes_on_the_results": {"notes": ["Through its 4 Te, Y shares edges with 6 Y, and corners with 8 Y (Y–Te–Y 134°). That count leaves out Sc and Cu.", "The formation energy is relative to hcp Y (ferromagnetic in r²SCAN, unlike the real metal; the moments lower that metal by about 40 meV per Y atom), hcp Sc (ferromagnetic in r²SCAN, unlike the real metal; the moments lower that metal by about 40 meV per Sc atom), fcc Cu and trigonal Te.", "The relaxed crystal is itself among the listed phases, one from OQMD.", "No lower state came from starting with parallel or opposed spins. The first, coarse run had moments, which died in the relaxation."]}, "run_times": {"relaxation_and_ground_state": ["The learned potential PET-MAD, first guess at the structure, which DFT may not use (9 atoms): 10 s on 4 vCPUs (Intel Xeon).", "r²SCAN single point, 11 runs (9 atoms): from 11 s (250 k-points, light settings) to 3.1 min (250 k-points, spin-polarised, light settings) on 4 vCPUs (AMD EPYC), summing to 9.8 min.", "r²SCAN single point, 6 runs (18 atoms, spin-polarised, light settings): from 20 s (5×5×5 k-mesh) to 2.3 min (180 k-points) on 16 vCPUs (AMD EPYC), summing to 5.7 min.", "r²SCAN relaxation, 3 runs (9 atoms): from 15 s (637 k-points, 3 steps) to 35 s (250 k-points, spin-polarised, 5 steps) on 16 vCPUs (AMD EPYC), summing to 80 s.", "r²SCAN single point with band energies (9 atoms, 250 k-points, bands at 120 k-points): 12 s on 16 vCPUs (AMD EPYC).", "r²SCAN single point with density of states (9 atoms, 112 k-points, 896-point k-mesh for the density of states): 24 s on 4 vCPUs (AMD EPYC).", "r²SCAN+SOC single point with density of states (9 atoms, 112 k-points, 896-point k-mesh for the density of states): 23 s on 16 vCPUs (AMD EPYC).", "Together these used 2.7 vCPU-hours."]}}